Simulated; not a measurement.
{"formula": "Sr2Ir3InGa4", "space_group": "P-4m2", "property": "Mössbauer parameters", "of": {"nucleus": "193Ir"}, "method": {"name": "r²SCAN", "program": "dft", "known_error": "These runs use's own PAW data, which differ from the ground state's."}, "notes": ["Spin–orbit coupling is left out, which can move the gradients at and beside Ir and In. In our tests it moved some heavy elements' by next to nothing, and Bi's in Bi₂Se₃ by over half."], "values": {"sites": {"Ir1": {"isomer_shift_mm_per_s": -0.12, "quadrupole_splitting_mm_per_s": -1.36, "Vzz_1e21_V_per_m2": -8.81, "asymmetry": 0, "Vzz_axis": "along c"}, "Ir2": {"isomer_shift_mm_per_s": 1.07, "quadrupole_splitting_mm_per_s": -2.16, "Vzz_1e21_V_per_m2": -13.9, "asymmetry": 0.14, "Vzz_axis": "along c (towards a neighbouring Ga)"}}, "mean_isomer_shift_mm_per_s": 0.67}, "structure": {"cell": {"a": 4.273, "c": 10.942}, "sites": [["Sr", "2g", 0, 0.5, 0.2612], ["Ir", "1a", 0, 0, 0], ["Ir", "2g", 0, 0.5, 0.6232], ["In", "1b", 0.5, 0.5, 0], ["Ga", "1c", 0.5, 0.5, 0.5], ["Ga", "1d", 0, 0, 0.5], ["Ga", "2g", 0, 0.5, 0.8534]], "relaxed_in": "r²SCAN", "starting_structure": "a calculated one from the Alexandria database"}, "ground_state": {"method": "r²SCAN", "program": "dft", "energy_above_hull_meV_per_atom": 114, "magnetic_order": "none"}, "notes_on_the_results": {"notes": ["The parameters are for atoms at rest. Velocities are for the γ ray of 73 keV. The splitting has the sign of eQVzz, for the ground level's tabulated quadrupole moment Q of +751 mb (Stone, IAEA, INDC(NDS)-0833, 2021). A site's number counts its element's sites in the structure's order.", "By Löwdin's projections in the DFT code, Ir1's d orbitals hold 8.12 electrons, and dxy + dx²−y² − (dxz + dyz)/2 − dz² is −0.12, with z along the axis of Vzz; Ir2's d orbitals hold 8.21 electrons, and dxy + dx²−y² − (dxz + dyz)/2 − dz² is +0.06, with z along the axis of Vzz. These counts move charge from anions to cations, so they compare only between sites with like neighbours, and to about 0.03 electron. A positive imbalance makes Vzz more positive, but uneven p orbitals, which aren't counted, often outweigh it.", "The isomer shift is against Ir metal, from the density at the nucleus by a straight line that is fitted to the measured shifts of 7 sites. So few sites make the known error itself unsure, and five of them are complex ions, which we calculated in salts of our own choice."]}, "run_times": {"this_property": ["r²SCAN single point with electric field gradients (10 atoms, 1,960 k-points): 95 s on 4 vCPUs (Intel Xeon).", "r²SCAN single point with electric field gradients on a coarser k-mesh as a check (10 atoms, 968 k-points): 81 s on 4 vCPUs (Intel Xeon).", "r²SCAN single point (10 atoms, 432 k-points): 60 s on 4 vCPUs (Intel Xeon).", "Together these used 16 vCPU-minutes."]}}